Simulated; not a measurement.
{"film": "Mo", "face": "Mo(110)", "precursor": "MoO2I2", "co_reactants": ["CH3CH(CH3)OH"], "about": "A calculated cycle of thermal atomic layer deposition (ALD), in growth on one face of the film itself, so it says nothing of nucleation on another material. Its values are calculated, and use a measurement only where they say so. The precursor and the process may never have been tried, and volatility wasn't calculated. * marks an adsorbed species, (g) a gas and (s) a solid. Formulas show which atoms are joined, and no multiple bonds.", "caveat": "In rev-vdW-DF2's tests of this slab with Cl, CO and an adatom, a finer k-mesh than the energies' moved an energy of adsorption by up to 0.03 eV (1.5%), a wider cell (where the site was the same) by 0.02 eV (0.8%), and more held layers by 0.02 eV (0.9%), where the percentages are of those energies' mean size.", "series": ["Thermal ALD on Mo(110) with CH3CH(CH3)OH, in which the metal's precursor changes", "Thermal ALD on Mo(110) from MoO2I2, in which the co-reactant changes", "Thermal ALD from MoO2I2 and CH3CH(CH3)OH, in which the film or its face changes"], "conditions": "MoO2I2 at 10 Pa for 2 s, then CH3CH(CH3)OH at 100 Pa for 10 s, each followed by 5 s in vacuum.", "method": {"slab": "The slab was cut from the crystal at rev-vdW-DF2's lattice (a = 3.149 Å), and is 6.7 Å thick, with its lowest 50% of atoms held.", "dft": "Plane-wave PAW DFT in our DFT code. Each adsorbed fragment and each step was calculated alone on a slab about 11 to 14 Å wide. Learned potentials proposed poses and paths, and rev-vdW-DF2 gave the structures and the adsorbates' harmonic vibrations. r²SCAN+rVV10, optB88-vdW and RPBE are single points on those. optB88-vdW is close kin to rev-vdW-DF2, so their agreement shows little. RPBE has no dispersion, and can leave a molecule unbound on those structures, which acts as a false barrier to its landing, so its kinetics means little for bulky precursors.", "network": "The steps were listed by rule: the loss of each ligand, the scissions of small fragments, chosen transfers of H and of ligands, and the ways to volatile products. A step outside that list may be faster. A metal complex or silane that any of our cycles doses is taken only in the pose in which it lands, even where a step makes it on the face. Some have a form that is lower by 0.2 to about 2 eV, so such a step can be far too slow. A larger ligand breaks down only by the one or two routes that a rough search with the learned potential PET-MAD found easiest, and takes H in one order. That choice matters: for one Ru precursor, adding other cycles' carbon fragments cut the growth 7 to 600 times, and the precursor's own deposition thousands of times.", "rates": "Harmonic transition-state theory, on the adsorbates' own modes less a saddle's lowest, with those under 50 cm⁻¹ raised to that, and ideal gases with their full entropy. There's no tunnelling, and equivalent paths count once. Diffusion and a molecule's landing in its adsorbed state are assumed to have no barrier. An atom joins or leaves a solid, with no barrier, as a bare adatom. On a flat face a lone one usually lies well above the solid, so the last ligand may leave more easily at a real step or island. A metal atom can also do so with one of the face's O, as at a kink, and in a further run with one halogen. Either can give etching, which may or may not be real. Where DFT's layers of a compound film's own elements, or of Al or Zn, gather into islands, atoms also pass straight between those and the solids, which can speed etching as well as growth, though a step's values are a lone adatom's. Other atoms first have to leave theirs.", "simulation": "Our own mean-field rate equations, with 15 sites a nm² and nothing fitted to measurements, ran from the clean face for up to 100 cycles. Residues can go on building up for thousands, so even a growth that isn't marked as still changing may later fall, or stop. By-products never return, one with a metal, Si or B but no C or H leaves no faster than its vapour pressure in that functional allows (where it isn't also a reactant, and the calculated solids and 100 Pa of O2 can make it up; RPBE's is often many powers of ten above the others', and can give false etching), and the face keeps its structure. In a cycle, residues stay on top and block the face, and a solid that their chemical potentials favour is only noted. The precursor was also run by itself, on the steps that all its cycles on this face share, and once more with its metal's carbides, nitrides, oxides and phosphides free to grow and one atomic layer of the film within reach. Any carbon of its own can also become graphite, with no barrier, in a third such run, and in no other. In those three its own O, and its N except on a nitride, are crowded as its other fragments are. No other solid has a surface of its own, so the model can miss the growth of an oxide that ends a real window. The cycles ended sooner only where they repeated exactly, or were very slow to integrate. Any others are marked as still changing if their deposit varied by over 5% plus 0.005 atoms a nm² in the last 30, unless they swing. A swing's mean can depend on the time steps. Bare foreign adatoms that are under 1e-20 a site name no solid, unless the face also holds islands of them, or bare carbon chains. A gas whose solids weren't calculated is assumed to have another halide's vapour pressure: MoOI4 takes MoOBr4's. In rev-vdW-DF2 at 300 °C, 37 pairs of one metal's like chlorides, bromides and iodides, of which at least one was under 100 Pa, differed by a mean 0.8 powers of ten (6% of the free energy of vaporisation), and Mo's and Rh's fluorides by up to 4.", "crowding": "A fragment's binding weakens as in DFT's layers of it, or of one with the same two or more atoms other than H, and steeply beyond the densest, which a small cell can make too sharp for a large ligand. Any other, and NH3, is raised by the layer's spreading pressure times its van der Waals footprint, and if it's volatile by at most its binding. Any attraction in DFT's layers is left out, unless single atoms gather into islands. A gas with a calculated vapour pressure counts as volatile above 1e-4 Pa, a sharp switch that can itself start or stop the growth. Only this cycle's own layers lend their curves, so another cycle on this face may crowd the same fragment differently. A molecule that may lie on top of the layer takes almost no room, so one that evaporates slowly can pile up past a layer. A metal complex's saddle is raised as its reactants are, and any other by the mean of its two sides. There are no hydrogen bonds between unlike species, so NH3 and H2O are hindered too much. In 5678 of our rev-vdW-DF2 calculations of a fragment or a saddle in a layer of another, made after this rule was chosen, the mean rise was 0.52 eV, and 0.80 eV by this rule, whose mean error was 0.50 eV (77% of the rises' mean size). 40% of those layers were of O, CO, Cl or F, and 75% on pure metals. A full layer can jam, since a step's products need their whole size in it, which can give a false lack of growth. Growth can be very sensitive to those sizes: making one residue 7% smaller cut one cycle's a hundredfold, and giving fragments that differ only in H their own sizes, in place of one, moved some onsets by over 200 K, in several functionals alike. The model also assumes that H crowds only H, that bare metal atoms crowd only each other, that a co-reactant's own O, N, halogen, Si, B, Al or Zn species crowd only each other (but for O beside a halide or oxide precursor), and that all the rest crowd each other. In DFT's layers those groups do crowd each other. The assumption stands in for a real layer's defects and for reactions on top of it, so the groups' amounts can add up to more than a real face holds. One further run has a single group. Where a layer was calculated in two cells, and its lone fragment binds more strongly in the wider one than in the narrower, that gain is left out, as is any smaller repulsion."}, "checks_against_measurements": ["This model missed our pass mark against published processes (70% of each outcome right, and temperatures within 50 K, better than guessing their median and 75% in order). So did an earlier version, whose cases guided its changes. It ran at its own doses, on flat faces, and is fitted to no case, but wasn't built blind to any. Growth counted, self-limited or not, at any temperature that the paper tried, unless one foreign solid stayed favoured. The figures are rev-vdW-DF2's. Its new cases are too few for a pass. Of 6 processes that grew the metal, it grew it in 3, but all of those are just old cases with one more dose. In 6 that grew an oxide or a nitride, it grew no metal, but nothing else either. For 7 precursors, its temperatures of decomposition were a mean 219 K from the published ones (42% of the absolute temperature; +162 K with its sign), or 120 K (23%; +40 K) if their carbon can become graphite, against 85 K for guessing their median. Many of the published ones are only upper bounds, and one is disputed. On the old cases, which are no test of the changes, it grew the metal in 19 of the 24 that did (RPBE in 4, and rev-vdW-DF2 in 2 if every adsorbate crowds every other), and wrongly in 3 of the 11 that didn't. It was off by 78 K (16%; +58 K) in 18 lowest reported temperatures of growth, against 47 K for guessing, and by 267 K (50%; +255 K) in 8 of decomposition, or 126 K (24%; +37 K) with graphite, against 86 K. Temperatures outside 50 to 650 °C count as those ends, and without graphite 9 of the 15 precursors didn't decompose below 650 °C. Most of the processes that grew the metal burn the ligands of Ru, Rh or Ir, and none confirms the model's growth from a chloride, or of a silicide or an aluminide.", "Against the tabulated enthalpies of 26 whole reactions of 12 precursors (halides, carbonyls and RuO₄), for each molecule of precursor, the mean absolute error was 1.57 eV (47% of the mean size) in rev-vdW-DF2, 1.59 (47%) in r²SCAN+rVV10, 1.94 (57%) in optB88-vdW and 1.76 (52%) in RPBE. Every one was too far uphill in every method, so the methods' spread doesn't show this error. VASP repeated three of them in all but RPBE, and was a further 0.05 to 0.36 eV uphill (2% to 13% of the error). In rev-vdW-DF2, 93 differences between them of over 0.3 eV (5.1 on average) were 15% off, and 95% had the right sign. So rev-vdW-DF2 missed our pass mark (0.5 eV and 15%). For 3 that burn two precursors' ligands, the mean absolute error was 5.53 eV (8.9% of the mean size) in rev-vdW-DF2, 4.46 (7.1%) in r²SCAN+rVV10, 5.67 (9.1%) in optB88-vdW and 4.88 (7.8%) in RPBE. So rev-vdW-DF2 missed our pass mark (the same).", "Against 15 barriers of small molecules on Ru, Rh, Ir and NiAl, derived from measurements (three are those of functionals that match molecular beams, one of them RPBE), the mean absolute error was 0.41 eV (46% of the mean size) in rev-vdW-DF2, 0.50 (55%) in r²SCAN+rVV10, 0.35 (39%) in optB88-vdW and 0.16 (18%) in RPBE. On average rev-vdW-DF2 put the 7 from the gas 0.56 eV (77%) too low, the 5 splittings on the surface 0.29 eV (31%) too low and the 3 recombinations 0.28 eV (22%) too high. In rev-vdW-DF2, 29 differences between them of over 0.2 eV (0.87 on average) were 58% off, and 86% had the right sign. So rev-vdW-DF2 missed our pass mark (0.2 eV and 25%, with differences under 50% off and 85% right in sign). RPBE met it. Trends between faces are barely tested. No measured case had a halogen, a precursor or a large ligand, or was on Mo or a silicide.", "Against 9 binding energies of H, O and small molecules on Ru, Rh and Ir, derived from measurements, the mean absolute error was 0.33 eV (29% of the mean size) in rev-vdW-DF2, 0.49 (43%) in r²SCAN+rVV10, 0.33 (29%) in optB88-vdW and 0.29 (25%) in RPBE. In rev-vdW-DF2, all of them were too strong. RPBE's error is mostly that of NH₃ and two alkanes, which it binds too weakly or not at all. In rev-vdW-DF2, 7 differences between them of over 0.2 eV (0.61 on average) were 25% off, and 100% had the right sign. So rev-vdW-DF2 missed our pass mark (0.2 eV and 25%, with differences under 50% off and 85% right in sign). Trends between faces are barely tested. No measured case had a halogen, a precursor or a large ligand, or was on Mo or a compound."], "this_network": {"fragments": 76, "steps": {"with a saddle": 131, "with no saddle on their lowest proposed path": 3, "with an estimated top": 4, "dropped, since a fragment of theirs falls apart by itself": 4, "left out for want of a value": 1}, "layers": 11, "left_out": ["MoI* + H* → Mo* + HI*"]}, "how_steps_are_given": "Each functional's list is the reaction energy and the barrier (electronic, in eV), and log10 of the rate constant per second at 200, 300 and 400 °C. All are for the bare face, and count from reactants that lie apart, so crowding changes them. A rate is the constant times each reactant's coverage, and a landing's is for one site at its dose's pressure. The bonds and the prefactor are rev-vdW-DF2's, and the prefactor goes with the electronic barrier at 300 °C. The lists of fastest steps rank only scissions, chosen transfers and desorption, and not additions or most other reverse steps, which may be faster.", "cycle": {"simulation": "rev-vdW-DF2's at 400 °C", "outcome": "no growth of Mo, with solid MoO2 favoured", "route": "A closed route for one unit of film, which doesn't run at any useful rate. It's pieced together from the commonest steps in any of that simulation's cycles, with a preference for taking up a co-reactant and for ordinary by-products.", "net": {"reaction": "MoO2I2(g) + 3 CH3CH(CH3)OH(g) → Mo(s) + 3 CH3C(CH3)O(g) + 2 H2O(g) + 2 HI(g)", "electronic energy, and free energy at 200, 300 and 400 °C with each gas at 1 bar, in eV": {"rev-vdW-DF2": [2.78, 0.11, -0.36, -0.82], "r²SCAN+rVV10": [2.98, 0.31, -0.15, -0.62], "optB88-vdW": [2.98, 0.32, -0.15, -0.62], "RPBE": [2.59, -0.07, -0.54, -1.01]}, "agreement": "The functionals agree on the sign at 300 °C, where they differ by up to 0.39 eV, or 130% of its mean size.", "by_other_methods": {"about": "Enthalpy at 298 K, partly from measurement. The gases and the solid's free atoms are in each method, in Gaussians, with rev-vdW-DF2's vibrations. The atoms condense by their elements' measured enthalpies of sublimation (CRC Handbook, 2000), and a compound forms from its elements in rev-vdW-DF2. It has no spin–orbit coupling, whose lowering of a heavy atom would put deposition further downhill. No rate or simulation uses it. Against the tabulated enthalpies of 12 reductions of gaseous halides and oxides by H₂, the mean absolute error was 0.46 eV (20% of the mean size) in ωB97M-V, 0.55 (23%) in ωB97M(2) and 0.35 (15%) in CCSD(T). So ωB97M-V missed our pass mark (0.5 eV and 15%). On the 26 reactions by which the slabs' methods were checked, the mean absolute error was 0.72 eV (21% of the mean size) in ωB97M-V, 0.85 (25%) in ωB97M(2) and 0.32 (9.4%) in CCSD(T). On the 3 that burn ligands, the mean absolute error was 1.68 eV (2.7% of the mean size) in ωB97M-V, 1.68 (2.7%) in ωB97M(2) and 0.32 (2.1%) in CCSD(T) (on the 1 that gave a value). No scored case had Rh or Ir.", "enthalpy_at_25_°C_eV": {"CCSD(T)": 1.33, "ωB97M-V": 0.59, "ωB97M(2)": 1.82}}}, "doses": [{"dose": "MoO2I2", "sum": "MoO2I2(g) + 2 H* → Mo(s) + 2 HI(g) + 2 O*", "steps": [{"step": "MoO2I2(g) → MoO2I2*", "rev-vdW-DF2": [-6.28, 0.0, 3.6, 3.6, 3.5], "r²SCAN+rVV10": [-7.0, 0.0, 3.6, 3.6, 3.5], "optB88-vdW": [-6.14, 0.0, 3.6, 3.6, 3.5], "RPBE": [-4.01, 0.0, 3.6, 3.6, 3.5]}, {"step": "MoO2I2* → MoO2I* + I*", "rev-vdW-DF2": [-0.36, 0.35, 9.0, 9.6, 10.1], "r²SCAN+rVV10": [-0.3, 0.39, 8.6, 9.3, 9.8], "optB88-vdW": [-0.38, 0.29, 9.6, 10.2, 10.5], "RPBE": [-0.38, 0.33, 9.2, 9.8, 10.3], "bonds_at_the_saddle": "Mo–I 3.85 Å", "log10_prefactor": 12.7}, {"step": "MoO2I* → MoO2* + I*", "rev-vdW-DF2": [-0.18, 0.1, 11.1, 11.3, 11.4], "r²SCAN+rVV10": [-0.19, 0.12, 10.9, 11.1, 11.3], "optB88-vdW": [-0.18, 0.08, 11.4, 11.5, 11.6], "RPBE": [-0.21, 0.06, 11.5, 11.6, 11.7], "bonds_at_the_saddle": "Mo–I 4.12 Å", "log10_prefactor": 12.2}, {"step": "MoO2* → MoO* + O*", "rev-vdW-DF2": [0.02, 10.8, 11.1, 11.3], "r²SCAN+rVV10": [-0.01, 10.8, 11.1, 11.3], "optB88-vdW": [-0.01, 0.15, 11.0, 11.3, 11.5], "RPBE": [-0.07, 0.07, 11.8, 11.9, 12.0], "bonds_at_the_saddle": "Mo–O 3.15 Å", "log10_prefactor": 12.6}, {"step": "MoO* → Mo(s) + O*, as at a kink, with no saddle by assumption", "reaction_energy_eV": {"rev-vdW-DF2": -1.58, "r²SCAN+rVV10": -1.63, "optB88-vdW": -1.51, "RPBE": -1.52}}, {"step": "H* + O* → OH*", "times": "2", "rev-vdW-DF2": [1.12, 1.76, -4.9, -1.6, 0.7], "r²SCAN+rVV10": [1.17, 1.86, -5.9, -2.5, 0.0], "optB88-vdW": [1.12, 1.82, -5.4, -2.1, 0.3], "RPBE": [1.11, 1.74, -4.6, -1.4, 0.8], "bonds_at_the_saddle": "O–H 1.16 Å", "log10_prefactor": 13.9}, {"step": "OH* + I* → HI* + O*", "times": "2", "rev-vdW-DF2": [1.33, 1.43, -0.7, 1.7, 3.4], "r²SCAN+rVV10": [1.49, 1.59, -2.4, 0.3, 2.2], "optB88-vdW": [1.32, 1.44, -0.8, 1.6, 3.3], "RPBE": [1.26, 1.45, -0.9, 1.5, 3.2], "bonds_at_the_saddle": "I–H 1.75 Å, H–O 1.74 Å", "log10_prefactor": 14.3}, {"step": "HI* → HI(g)", "times": "2", "rev-vdW-DF2": [0.91, 0.91, 5.8, 7.4, 8.5], "r²SCAN+rVV10": [1.01, 1.01, 4.8, 6.6, 7.8], "optB88-vdW": [0.89, 0.89, 6.1, 7.6, 8.7], "RPBE": [0.32, 0.32, 12.2, 12.6, 12.9], "log10_prefactor": 15.4}]}, {"dose": "CH3CH(CH3)OH", "sum": "3 CH3CH(CH3)OH(g) + 2 O* → 3 CH3C(CH3)O(g) + 2 H2O(g) + 2 H*", "steps": [{"step": "CH3CH(CH3)OH(g) → CH3CH(CH3)OH*", "times": "3", "rev-vdW-DF2": [-1.03, 0.0, 5.0, 5.0, 4.9], "r²SCAN+rVV10": [-1.19, 0.0, 5.0, 5.0, 4.9], "optB88-vdW": [-1.08, 0.0, 5.0, 5.0, 4.9], "RPBE": [-0.13, 0.0, 2.0, 1.9, 1.9]}, {"step": "CH3CH(CH3)OH* → CH3CH(CH3)O* + H*", "times": "3", "rev-vdW-DF2": [-1.58, 0.28, 11.7, 12.0, 12.1], "r²SCAN+rVV10": [-1.7, 0.29, 11.6, 11.9, 12.1], "optB88-vdW": [-1.6, 0.3, 11.5, 11.8, 12.0], "RPBE": [-1.34, 0.37, 10.8, 11.2, 11.5], "bonds_at_the_saddle": "O–H 1.18 Å", "log10_prefactor": 14.4}, {"step": "CH3CH(CH3)O* → CH3C(CH3)O* + H*", "times": "3", "rev-vdW-DF2": [0.02, 0.81, 5.9, 7.1, 8.0], "r²SCAN+rVV10": [-0.02, 0.83, 5.6, 6.9, 7.8], "optB88-vdW": [0.09, 0.9, 4.9, 6.2, 7.3], "RPBE": [0.21, 0.97, 4.2, 5.7, 6.8], "bonds_at_the_saddle": "C–H 1.57 Å", "log10_prefactor": 14.2}, {"step": "CH3C(CH3)O* → CH3C(CH3)O(g)", "times": "3", "rev-vdW-DF2": [1.91, 1.91, -1.8, 1.7, 4.1], "r²SCAN+rVV10": [2.15, 2.15, -4.3, -0.3, 2.4], "optB88-vdW": [1.95, 1.95, -2.1, 1.4, 3.9], "RPBE": [0.7, 0.7, 11.2, 12.4, 13.1], "log10_prefactor": 18.6}, {"step": "H* + O* → OH*", "times": "4", "values": "as above"}, {"step": "2 OH* → H2O* + O*", "times": "2", "rev-vdW-DF2": [0.32, 0.55, 8.0, 8.9, 9.5], "r²SCAN+rVV10": [0.41, 0.61, 7.4, 8.4, 9.1], "optB88-vdW": [0.34, 0.58, 7.7, 8.6, 9.2], "RPBE": [0.06, 0.52, 8.4, 9.2, 9.7], "bonds_at_the_saddle": "O–H 1.19 Å, H–O 1.23 Å", "log10_prefactor": 13.7}, {"step": "H2O* → H2O(g)", "times": "2", "rev-vdW-DF2": [0.68, 0.68, 8.4, 9.4, 10.2], "r²SCAN+rVV10": [0.79, 0.79, 7.2, 8.5, 9.3], "optB88-vdW": [0.69, 0.69, 8.3, 9.4, 10.1], "RPBE": [0.29, 0.29, 12.5, 12.9, 13.1], "log10_prefactor": 15.4}]}]}, "competing_reactions": {"fastest_steps_of_each_reactant_and_ligand": {"MoO2I2*": [{"step": "MoO2I2* → MoO2* + 2 I*, with no saddle by assumption", "note": "Many starts of MoO2I2* fell apart as they relaxed on the learned potential PET-MAD, so the simulation lets it split and rejoin with no saddle, beside any path that has one. DFT didn't test that.", "reaction_energy_eV": {"rev-vdW-DF2": -0.54, "r²SCAN+rVV10": -0.49, "optB88-vdW": -0.56, "RPBE": -0.6}}, {"step": "MoO2I2* → MoO2I* + I*", "values": "as above"}, {"step": "MoO2I2* → MoOI2* + O*", "rev-vdW-DF2": [-0.27, 0.42, 8.5, 9.2, 9.8], "r²SCAN+rVV10": [-0.24, 0.45, 8.2, 9.0, 9.6], "optB88-vdW": [-0.32, 0.4, 8.7, 9.4, 10.0], "RPBE": [-0.33, 0.38, 8.9, 9.6, 10.1], "bonds_at_the_saddle": "Mo–O 2.69 Å", "log10_prefactor": 12.9}, {"step": "MoO2I2* → MoO2I2(g)", "rev-vdW-DF2": [6.28, 6.28, -47.5, -35.9, -27.9], "r²SCAN+rVV10": [7.0, 7.0, -55.2, -42.3, -33.3], "optB88-vdW": [6.14, 6.14, -46.0, -34.7, -26.9], "RPBE": [4.01, 4.01, -23.3, -16.0, -10.9], "log10_prefactor": 19.3}], "CH3CH(CH3)OH*": [{"step": "CH3CH(CH3)OH* → CH3CH(CH3)O* + H*", "values": "as above"}, {"step": "CH3CH(CH3)OH* → CH3CH(CH3)OH(g)", "rev-vdW-DF2": [1.03, 1.03, 6.5, 8.3, 9.5], "r²SCAN+rVV10": [1.19, 1.19, 4.8, 6.8, 8.2], "optB88-vdW": [1.08, 1.08, 5.9, 7.8, 9.1], "RPBE": [0.13, 0.13, 13.0, 13.1, 13.1], "log10_prefactor": 17.3}, {"step": "CH3CH(CH3)OH* → CH3CH(CH2)OH* + H*", "rev-vdW-DF2": [-0.52, 0.69, 6.6, 7.6, 8.3], "r²SCAN+rVV10": [-0.64, 0.69, 6.6, 7.6, 8.3], "optB88-vdW": [-0.44, 0.77, 5.8, 6.9, 7.7], "RPBE": [-0.16, 0.97, 3.6, 5.1, 6.2], "bonds_at_the_saddle": "C–H 1.54 Å", "log10_prefactor": 13.7}]}, "the_precursor_alone": {"about": "One dose and purge of the precursor on the clean face at 400 °C, in rev-vdW-DF2's simulation.", "gases_given_off_less_taken_up_per_nm2": {"MoO2I2(g)": -11, "MoOI3(g)": 7.0, "I2(g)": 0.067, "MoOI2(g)": 0.014}, "left_on_each_nm2": {"O*": 14}, "doubt": "For its gases to leave at 400 °C, the model's crowding has to weaken their binding: MoOI3's by at least 4.2 eV. On a real face they may stay, or react in another way.", "one_of_its_routes": "MoO2I2(g) → 1/3 Mo(s) + 2/3 MoOI3(g) + 4/3 O*", "steps": [{"step": "MoO2I2(g) → MoO2I2*", "values": "as above"}, {"step": "MoO2I2* → MoOI2* + O*", "times": "2/3", "values": "as above"}, {"step": "MoO2I2* → MoO2* + 2 I*, with no saddle by assumption", "times": "1/3", "values": "as above"}, {"step": "MoOI2* + I* → MoOI3*", "times": "2/3", "rev-vdW-DF2": [0.24, 0.45, 7.8, 8.6, 9.2], "r²SCAN+rVV10": [0.24, 0.51, 7.1, 8.1, 8.7], "optB88-vdW": [0.25, 0.44, 7.9, 8.7, 9.3], "RPBE": [0.32, 0.48, 7.4, 8.3, 9.0], "bonds_at_the_saddle": "Mo–I 3.12 Å", "log10_prefactor": 12.5}, {"step": "MoOI3* → MoOI3(g)", "times": "2/3", "rev-vdW-DF2": [6.97, 6.97, -54.2, -41.4, -32.4], "r²SCAN+rVV10": [7.53, 7.53, -60.1, -46.3, -36.6], "optB88-vdW": [6.79, 6.79, -52.3, -39.8, -31.1], "RPBE": [4.58, 4.58, -28.7, -20.4, -14.5], "log10_prefactor": 19.9}, {"step": "MoO2* → MoO* + O*", "times": "1/3", "values": "as above"}, {"step": "MoO* → Mo(s) + O*, as at a kink, with no saddle by assumption", "times": "1/3", "values": "as above"}]}, "by_thermodynamics": {"about": "Each reactant's most favourable overall reaction by itself or with the film, whatever its rate, among the calculated solids and this network's gases, by rev-vdW-DF2's free energy at 300 °C.", "MoO2I2": {"reaction": "Mo(s) + MoO2I2(g) → MoI2(s) + MoO2(s)", "electronic energy, and free energy at 200, 300 and 400 °C with each gas at 1 bar, in eV": {"rev-vdW-DF2": [-2.69, -1.48, -1.24, -1.01], "r²SCAN+rVV10": [-3.13, -1.92, -1.68, -1.45], "optB88-vdW": [-2.95, -1.74, -1.5, -1.27], "RPBE": [-0.73, 0.47, 0.71, 0.95]}, "agreement": "The functionals disagree on the sign at 300 °C, where they differ by up to 2.39 eV, or 186% of its mean size."}, "CH3CH(CH3)OH": {"reaction": "13/2 Mo(s) + CH3CH(CH3)OH(g) → 3 Mo2C(s) + 1/2 MoO2(s) + 4 H2(g)", "electronic energy, and free energy at 200, 300 and 400 °C with each gas at 1 bar, in eV": {"rev-vdW-DF2": [-1.43, -3.79, -4.09, -4.41], "r²SCAN+rVV10": [-0.98, -3.34, -3.64, -3.96], "optB88-vdW": [-1.47, -3.83, -4.13, -4.45], "RPBE": [-0.16, -2.52, -2.82, -3.14]}, "agreement": "The functionals agree on the sign at 300 °C, where they differ by up to 1.31 eV, or 36% of its mean size."}}, "decomposition_in_the_gas": {"method": "Single points in Gaussian bases in our DFT code, on PBE0-D3(BJ) structures, for the single steps that a search with the learned potential OrbMol-v2 found likeliest. Saddles have transition-state theory's rates, and bonds that break without one a ceiling, from rejoining at every collision. The rates are for 10 Pa of the vapour in 100 Pa of N2, and are forward ones alone, so less is lost where the products rejoin. Surfaces, chains and routes of several steps aren't counted, and can be far faster. Against 5 measured rates of silanes' and aluminium alkyls' eliminations at high pressure, the rates were off by a mean factor of 18.1 in ωB97M-V, 19.8 in PBE0-D3(BJ) and 86.0 in r²SCAN-D4. As free-energy barriers, in ωB97M-V, 8 differences between them of over 0.2 eV (0.68 on average) were 29% off, and 100% had the right sign. So ωB97M-V missed our pass mark (tenfold, with differences under 50% off and 85% right in sign). No transition metal's rate was checked, nor the slowing at low pressure. These rates aren't in the simulation.", "MoO2I2": {"fastest_at_400_°C": "MoO2I2 → MoO2I + I", "log10 of a ceiling on the calculated channels' forward rate per second at 200, 300 and 400 °C": {"ωB97M-V": [-12.8, -8.4, -5.3], "PBE0-D3(BJ)": [-15.4, -10.5, -7.0], "r²SCAN-D4": [-16.6, -11.4, -7.8], "ωB97M(2)": [-16.1, -11.0, -7.5], "CCSD(T)": [-15.3, -10.3, -6.9]}}, "CH3CH(CH3)OH": {"fastest_at_400_°C": "CH3CH(CH3)OH → CH3CHCH2 + H2O", "log10 of the calculated channels' forward rate per second at 200, 300 and 400 °C": {"ωB97M-V": [-16.1, -10.9, -7.3], "PBE0-D3(BJ)": [-15.7, -10.5, -6.9], "r²SCAN-D4": [-14.0, -9.2, -5.6], "ωB97M(2)": [-16.6, -11.3, -7.6], "CCSD(T)": [-16.9, -11.6, -7.8]}}}}, "simulated_growth": {"about": "Simulated every 25 °C. Growth is the metal's atoms a nm² in the last cycle, and counts from 0.15. It's unlimited, as in chemical vapour deposition, if it's over 30 or if a dose of the precursor by itself still deposits over a quarter as much after 200 to 1,900 s of it, on the shared steps, which lack any traps or routes that this cycle's add. That deposit may then still be changing, by tenfold or more. What one reactant deposits otherwise is named at about that share, and etching is a net loss of the metal. Such rates assume an endless supply of gas. Self-limited growth needn't be saturated, since the cycle may clear the residues that stop a reactant by itself. A window is where growth is self-limited, the metal's share of the deposit is within 9 at.% of the film's, the precursor doesn't go on depositing with its residues, and no foreign solid is named. One is named only if it's favoured at the end of every dose (in unlimited growth, of the precursor's), among the elements and the incomplete set of compounds, nearly all binary, that were calculated. The face also has to hold over one atom a nm² of each of its foreign elements, even if only in whole ligands, so a solid may be favoured within a window too. Of several, the one that gains most for each of its atoms is named, though another may be more stable. All four functionals put every checked deposition from a halide, a carbonyl or RuO4 too far uphill, by about half of its enthalpy's mean size, so a lack of growth, or etching, may be false even where they agree.", "doubt": "In rev-vdW-DF2 MoO2I2's dose is over 10,000 times its vapour pressure at 50 to 75 °C, so it would probably just condense there. The model doesn't let it, so any growth there may be false. Near or below the simulated amounts of O*, DFT's layers rebuild the face or react, so their saturation is unsure, and a real face may go on reacting.", "rev-vdW-DF2": {"outcomes": {"50 °C": "no growth of Mo, with solid MoO2 favoured", "75 to 250 °C": "no growth of Mo", "275 to 650 °C": "no growth of Mo, with solid MoO2 favoured"}, "°C": [100, 150, 200, 250, 300, 350, 400], "Mo in a cycle": [0, 0, 0.0071, 0, 0, 0, 0], "Mo from the precursor alone": [0, 0, 0, 0, 0.0086, 0, 0], "earlier_cycles_that_did_grow_where_the_last_doesn't,_if_ten_or_more": {"275 °C": 11}, "at_400_°C_where_the_cycles_give_no_growth": {"left_on_each_nm2": {"O*": 14}}}, "r²SCAN+rVV10": {"outcomes": {"50 to 125 °C": "no growth of Mo, with solid MoO2 favoured", "150 to 300 °C": "no growth of Mo", "325 to 650 °C": "no growth of Mo, with solid MoO2 favoured"}, "°C": [100, 150, 200, 250, 300, 350, 400], "Mo in a cycle": [0, 0, 0, 0.0089, 0, 0, 0], "Mo from the precursor alone": [0, 0, 0, 0.027, 0, 0, 0], "still_changing_in_the_last_cycle": "275 °C", "at_400_°C_where_the_cycles_give_no_growth": {"left_on_each_nm2": {"O*": 14}, "most_limiting_step": "The face is still slowly filling with O, of which the doses remove less than they bring."}}, "optB88-vdW": {"outcomes": {"50 to 125 °C": "no growth of Mo, with solid MoO2 favoured", "150 to 225 °C": "no growth of Mo", "250 to 650 °C": "no growth of Mo, with solid MoO2 favoured"}, "°C": [100, 150, 200, 250, 300, 350, 400], "Mo in a cycle": [0, 0, 0.013, 0, 0, 0, 0], "Mo from the precursor alone": [0, 0, 0.012, 0.025, 0, 0, 0], "still_changing_in_the_last_cycle": "225 °C", "at_400_°C_where_the_cycles_give_no_growth": {"left_on_each_nm2": {"O*": 14}, "most_limiting_step": "The face is still slowly filling with O, of which the doses remove less than they bring."}}, "RPBE": {"outcomes": {"50 to 650 °C": "no growth of Mo"}, "°C": [100, 150, 200, 250, 300, 350, 400], "Mo in a cycle": [0, 0, 0, 0, 0, 0, 0], "Mo from the precursor alone": [0, 0, 0, 0, 0, 0, 0], "at_400_°C_where_the_cycles_give_no_growth": {"left_on_each_nm2": {"O*": 14}}}, "rev-vdW-DF2, if every adsorbate crowds every other": {"50 °C": "no growth of Mo, with solid MoO2 favoured", "75 to 250 °C": "no growth of Mo", "275 to 650 °C": "no growth of Mo, with solid MoO2 favoured"}, "rev-vdW-DF2, if a metal atom can join or leave the film with one halogen, as at a kink": {"50 °C": "no growth of Mo, with solid MoO2 favoured", "75 to 250 °C": "no growth of Mo", "275 to 650 °C": "no growth of Mo, with solid MoO2 favoured"}}, "one_simulated_cycle": {"about": "Cycle 100 of rev-vdW-DF2's simulation at 400 °C, on each nm². Only the largest amounts are given.", "doses": [{"dose": "MoO2I2", "gases_given_off_less_taken_up": {}, "left_after_its_purge": {"O*": 14}}, {"dose": "CH3CH(CH3)OH", "gases_given_off_less_taken_up": {}, "left_after_its_purge": {"O*": 14}}]}, "simulated_window_up_to_400_°C": {"rev-vdW-DF2": "none", "r²SCAN+rVV10": "none", "optB88-vdW": "none", "RPBE": "none", "agreement": "No functional has one.", "rev-vdW-DF2, if every adsorbate crowds every other": "none", "rev-vdW-DF2, if the steps whose tops weren't found have no barrier": "none", "rev-vdW-DF2, if a metal atom can join or leave the film with one halogen, as at a kink": "none"}}